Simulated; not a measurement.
{"formula": "ZrPd", "space_group": "Cmcm", "property": "relaxed structure and ground state", "method": {"name": "BLYP", "program": "dft", "in_general": "The crystal is relaxed with density functional theory in a plane-wave PAW code, using BLYP, a GGA functional, with spin. DFT starts from a learned potential's guess (PET-MAD or PET-OMat) where that lies near the starting structure, and from the starting structure too where the guess goes far. A few collinear magnetic orders are tried wherever a moment survives, and the relaxation keeps the starting symmetry unless such an order lowers it. All this is at 0 K, for perfectly ordered crystals, without zero-point energy, spin–orbit coupling, a Hubbard U or long-range dispersion forces."}, "structure": {"cell": {"a": 3.488, "b": 10.547, "c": 4.378}, "sites": [["Zr", "4c", 0, 0.1408, 0.25], ["Pd", "4c", 0, 0.4086, 0.25]], "relaxed_in": "BLYP", "starting_structure": "a calculated one from the Materials Project", "before_relaxation": {"space_group": "Cmcm", "cell": {"a": 3.377, "b": 10.417, "c": 4.333}, "sites": [["Zr", "4c", 0, 0.1408, 0.25], ["Pd", "4c", 0, 0.4108, 0.25]]}}, "values": {"volume_Å3_per_atom": 20.13, "density_g_per_cm3": 8.15, "formation_energy_eV_per_atom": -0.71, "band_gap_eV": 0.0, "magnetic_order": "none"}, "notes_on_the_results": {"notes": ["Relaxed ZrPd: space group Cmcm, 4 atoms in the primitive cell, 20.13 Å³ per atom, 8.15 g/cm³", "Neighbours: Zr has 7 Pd (1 at 2.82, 4 at 2.85 and 2 at 3.01 Å) and 8 Zr (2 at 3.49, 4 at 3.63 and 2 at 3.69 Å). Pd has 7 Zr (1 at 2.82, 4 at 2.85 and 2 at 3.01 Å) and 2 Pd at 2.92 Å.", "Formation energy: −0.710 eV per atom, from hcp Zr (space group P6_3/mmc) and fcc Pd (space group Fm-3m, ferromagnetic in BLYP, unlike the real metal).", "Magnetism: no moments. No lower state came from starting with parallel or opposed spins.", "Band gap (BLYP): none, so it is a metal. The density of states at the Fermi level, averaged over about 0.1 eV, is 0.64 per eV per atom."]}, "run_times": {"this_calculation": ["BLYP single point, 11 runs: from 4 s (4 atoms, 420 k-points, light settings) to 33 s (8 atoms, 192 k-points, spin-polarised, light settings) on 4 vCPUs, summing to 2.0 min.", "BLYP relaxation (4 atoms, 480 k-points, 6 steps): 9 s on 4 vCPUs (AMD EPYC).", "BLYP relaxation (4 atoms, 2,700 k-points, 5 steps): 16 s on 16 vCPUs (Intel Xeon).", "BLYP single point with band energies (4 atoms, 540 k-points, bands at 446 k-points): 16 s on 4 vCPUs (Intel Xeon).", "Together these used 14 vCPU-minutes."]}}